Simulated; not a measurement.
{"formula": "Mo2N", "space_group": "I4_1/amd", "property": "relaxed structure and formation energy", "method": {"name": "r²SCAN", "program": "dft", "known_error": "On compounds other than oxides and halides in our tests, it missed measured formation enthalpies by 0.06 eV per atom and volumes by 1.6% on average."}, "notes": ["A learned potential took the relaxation's first steps, and DFT finished it. No distortion of lower symmetry was looked for, except any that an order of spins or orbitals brings, so the crystal may be unstable against one.", "The hull is built from a list of measured and predicted phases of these elements, in the same method. Most of those were relaxed by a learned potential and then loosely by DFT, which in a few left the potential's cell as it was.", "In our tests the cohesive energies of 22 transition metals missed by 0.4 eV per atom on average, and a compound carries its elements' errors in proportion.", "The states at the Fermi level are averaged over about 0.1 eV.", "The formation energy is relative to bcc Mo and N₂ molecules.", "A real form can lie above another if it is made at high pressure or temperature. DFT can also misrank two forms, as r²SCAN puts rutile above anatase, and hcp Co above bcc."], "structure": {"origin_choice": 2, "cell": {"a": 4.256, "c": 7.92}, "sites": [["Mo", "8e", 0, 0.25, 0.1389], ["N", "4a", 0, 0.75, 0.125]], "relaxed_in": "r²SCAN", "before_relaxation": {"source": "a measured one from the Crystallography Open Database", "space_group": "I4_1/amd", "origin_choice": 2, "cell": {"a": 4.2, "c": 8}, "sites": [["Mo", "8e", 0, 0.25, 0.133], ["N", "4a", 0, 0.75, 0.125]]}}, "values": {"formation_energy_eV_per_atom": -0.319, "energy_above_hull_meV_per_atom": 44, "cohesive_energy_eV_per_atom": 5.67, "band_gap_eV": 0.0, "states_at_fermi_level_per_eV_per_atom": 0.67, "unenhanced_sommerfeld_coefficient_mJ_per_K2_per_mol_of_atoms": 1.58, "density_g_per_cm3": 9.54, "volume_Å3_per_atom": 11.95, "magnetic_order": "none", "dimensions_of_bonding": 3, "is_polar": false, "nearest_neighbours_Å": {"Mo–N": 2.09}, "neighbours": {"Mo": "3 N (1 at 2.09 and 2 at 2.13 Å) and 12 Mo at 2.76 to 3.06 Å", "N": "6 Mo (2 at 2.09 and 4 at 2.13 Å) [NMo₆ octahedron]"}, "lowest_mixture_of_other_formulas": [{"formula": "Mo5N6", "space_group": "P6_3/mcm", "share_of_atoms": 0.611, "formation_energy_eV_per_atom": -0.595, "structure_is_by_analogy": true}, {"formula": "Mo", "share_of_atoms": 0.389}], "energy_above_that_mixture_meV_per_atom": 44}, "measured": ["Measured at an unlisted temperature: a = 4.200 Å and c = 8.000 Å (Monatshefte für Chemie 101, 127, 1970; COD 1541975). The relaxed volume is 1.7% larger. In the measured cell, the relaxed fractional coordinates put every atom within 0.05 Å of its measured place.", "The measured enthalpy of formation is −0.283 eV per atom, at 298 K, by combustion calorimetry, taken here to be of the form with space group I4_1/amd (quoted by Daclan et al., Journal of Mining and Metallurgy, Section B: Metallurgy, 2023).", "A measured enthalpy of formation is usually for about 298 K, and from the elements in their standard states. It includes zero-point motion and the heat that the compound and its elements take up from 0 K, which a calculated formation energy leaves out.", "Measured on Mo2N (phase not stated): band gap 0 eV (a metal, no gap).", "Measured: density 9.3 g/cm³ (β, tetragonal).", "Measured: formation enthalpy -81.9 kJ/mol (at 298 K, by combustion calorimetry).", "Measured: formation enthalpy -81.89 kJ/mol (powder, 298 K, combustion calorimetry).", "Measured: volume 11.76 Å³/atom (diffraction)."], "notes_on_the_results": {"notes": ["Another structure of this formula, one built by analogy with a form of Tc₂N, in space group P6_3/mmc, lies 25 meV per atom below the crystal. That structure has a formation energy of −0.344 eV per atom and 12.0 Å³ per atom, and is listed with 6 atoms in its primitive cell. On its own mesh of k-points, that structure's gap is zero in r²SCAN.", "The relaxed crystal is itself among the listed phases, one from the Materials Project, and the Materials Project or the COD lists a sample in its space group.", "No lower state came from starting with parallel or opposed spins."]}, "run_times": {"relaxation_and_ground_state": ["r²SCAN single point, 11 runs: from 2 s (6 atoms, 432 k-points, light settings) to 35 s (12 atoms, 216 k-points, spin-polarised, light settings) on 4 vCPUs, summing to 3.2 min.", "r²SCAN single point (12 atoms, 216 k-points, spin-polarised, light settings): 20 s on 16 vCPUs (AMD EPYC).", "r²SCAN relaxation (6 atoms, 600 k-points, 6 steps): 12 s on 4 vCPUs (AMD EPYC).", "r²SCAN single point with band energies (6 atoms, 600 k-points, bands at 301 k-points): 9 s on 4 vCPUs (AMD EPYC).", "Together these used 19 vCPU-minutes."]}}